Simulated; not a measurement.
{"property": "core-level binding energies and their shifts (XPS)", "surface": "Ir(111), with a quarter layer of O in fcc hollows (2×2)", "species": "GaCl3 (gallium trichloride), after a reaction on the surface. It is split into Cl2Ga (bonded to the surface's Ir) and Cl (bonded to the surface's Ir). Within the adsorbate 1 Ga–Cl bond opened.", "structure_from": "r²SCAN+rVV10 in our DFT code relaxed it, after a search with a learned potential. That search was for the whole adsorbate and met this product on the way, so other products may lie lower, and the barrier to it wasn't calculated. In that functional it lies at -2.39 eV from the clean slab and the free adsorbate.", "series": ["Core levels of the products of the adsorption of compounds of Ga on Ir(111), with a quarter layer of O in fcc hollows (2×2), changing the ligands", "Core levels of the products of the adsorption of the compounds MCl3 on Ir(111), with a quarter layer of O in fcc hollows (2×2), changing the central atom M"], "slab": "The slab was cut from the bulk crystal, with 4 atomic layers. The lowest 2 are held at the bulk's places. Here its cell has 64 Ir, 4 O, Ga and 3 Cl in all, on 1.02 nm², which makes 0.98 of the added species per nm².", "definition": "A binding energy is the energy that takes one electron out of that atom's core shell, with the other electrons relaxed and the nuclei held, as in the main line of an X-ray photoelectron spectrum (XPS). It counts from the Fermi level. For a shift from a gas, the clean face's work function is added. A shift is this line less the other, so that a positive one is a higher binding energy. Its initial-state part is the change in the depth of the shell's Kohn–Sham level without a hole, and its final-state part is the rest, which is negative where the hole is better screened. Satellites, multiplets and vibrations are left out.", "method": "Plane-wave PAW DFT in VASP 6.6.1, in r²SCAN, RPBE and PBEsol, all on that one structure, with a cutoff of 450 eV, real-space projectors, Gaussian smearing of 0.15 eV, a shifted 3×3 mesh, and the Coulomb kernel cut off across the vacuum. The PAW files are Ir, O, Ga_d and Cl_GW. Each energy is the difference of two self-consistent total energies, with and without the hole (ΔSCF). The hole is spherical and has no spin, and the rest of the core is frozen. The runs have no spin. The electron goes to the Fermi level. Our own classical correction, for a charge and its mirror image with the calculated dipole, takes out the repulsion of the hole's periodic images. Charges are Bader's, from critic2, and count the hole's own. They're only a rough guide to a shift, since a hole makes its atom's basin swell, and the border between two atoms of one element moves easily. So a species' gain of Bader electrons overstates what the hole draws from the slab, most of all where its atom is bonded to the surface. A bond here is a distance within about 0.4 Å of the sum of two covalent radii.", "scale": "The calculation gives only differences, so each functional is made to match one measured line of each element, which no shift depends on: Ga 2p3/2 at 1116.4 eV from the Fermi level in gallium (as given by the X-Ray Data Booklet); Cl 2p3/2 at 207.39 eV in HCl gas (as given by Beach, 1985); Ir 4f7/2 at 60.8 eV from the Fermi level in iridium (as given by the X-Ray Data Booklet).", "known_errors": "Our lab check was on faces of metals, clean and with atoms or small molecules. r²SCAN missed 19 measured shifts of the substrate's own top atoms by 0.07 eV on average, or 20% of their mean size (RPBE by 0.06 eV and PBEsol by 0.06 eV), and by 0.1 at most, and had the right sign in 15 of the 15 of 0.2 eV or more. It missed 34 binding energies by 0.20 eV on average, or 0.05% (RPBE by 0.26 eV and PBEsol by 0.27 eV), and by 0.7 at most. In a change of those from one species or surface to another it missed by 0.29 eV, or 23% of the changes' mean size. That met our own marks. It had no case like this one, with such a species on this sort of substrate, so these values' errors may be larger. The scale of Ga is set in a metallic crystal, and carries over to other materials less well. On such scales r²SCAN's binding energies of gases were off from measurements by -0.1 to +0.1 eV for Sn, -1.2 to -0.3 eV for Ti, -1.1 to -0.3 eV for Cr, +0.3 to +0.4 eV for Fe and +0.2 to +0.9 eV for Co (at most 0.3%), and no other element was tested. A distance between such a line and another element's has that error too, and shifts between like compounds should be surer. On the molecules by which we chose the PAW files, r²SCAN's shifts differed on average from those of all-electron PySCF, whose whole core relaxes, by 0.04 eV for Ga (2%; 4 molecules; 0.29 eV in the final-state part alone) and 0.09 eV for Cl (3%; 7 molecules; 0.03 eV in the final-state part alone). No all-electron calculation has tested the frozen core of Ir. In tests on Al, Cu or Ru, a line moved by 0.02 eV on average and 0.07 at most with the holes twice as far apart, at the same coverage (6 holes, in PBEsol); by 0.01 eV on average and 0.02 at most with a finer k-mesh (6 holes, in PBEsol); by 0.04 eV on average and 0.14 at most with a cutoff of 600 eV and exact projectors (6 holes, in r²SCAN). At the top of a tall species the holes' distance moved one by 0.11 eV. No thicker slab of a metal was tested. No shift of a surface species from a free molecule was checked against measurements, and such a one also has the error of the face's vacuum level. The lines are for this coverage, and include the field of the species in the other cells. In three PBEsol tests outside metals, a quarter of the coverage moved a line by 0.14 to 0.37 eV, or 14 to 27% of the species' change to the vacuum level. A line also depends on its structure: bonds 0.02 Å shorter moved one molecule's Hf 4f by 0.22 eV.", "substrate": {"about": "Its own lines are of a hole in a supercell of 64 atoms of the bulk crystal, at the slab's calculated lattice. The scales' crystals have lattices of their own, so even a pure metal's line can differ a little from the one that sets its scale.", "binding_energy_eV": {"Ir 4f7/2": {"r²SCAN": 60.81, "RPBE": 60.81, "PBEsol": 60.81}}, "clean_face's_work_function_eV": {"r²SCAN": 5.71, "RPBE": 5.47, "PBEsol": 5.73}, "work_function_with_the_species_in_r²SCAN_eV": 6.18}, "lines": [{"line": "Ga 2p3/2", "atom": "Ga1", "which_is": "Ga in Cl2Ga, bonded to 2 Cl, and to 2 Ir of the surface", "atoms_like_it_with_itself": 1, "bond_lengths_ang": {"Cl": [2.1, 2.35], "surface Ir": [2.49, 2.51]}, "height_over_the_clean_face's_outermost_heavy_atom_ang": 0.9, "binding_energy_eV": {"r²SCAN": 1116.78, "RPBE": 1116.74, "PBEsol": 1116.7}, "in_r²SCAN": {"bader_charge_without_and_with_the_hole_e": [1.22, 1.26], "species'_gain_of_bader_electrons_with_the_hole": 0.92, "correction_for_the_hole's_images_already_included_eV": -0.01}}, {"line": "Cl 2p3/2", "atom": "Cl2", "which_is": "Cl, bonded to Ir of the surface", "atoms_like_it_with_itself": 1, "bond_lengths_ang": {"surface Ir": [2.3]}, "height_over_the_clean_face's_outermost_heavy_atom_ang": 1.1, "binding_energy_eV": {"r²SCAN": 196.82, "RPBE": 196.98, "PBEsol": 197.02}, "in_r²SCAN": {"bader_charge_without_and_with_the_hole_e": [-0.39, 0.06], "species'_gain_of_bader_electrons_with_the_hole": 0.62, "correction_for_the_hole's_images_already_included_eV": -0.01}}, {"line": "Cl 2p3/2", "atom": "Cl3", "which_is": "Cl in Cl2Ga, bonded to Ga, and to Ir of the surface", "atoms_like_it_with_itself": 1, "bond_lengths_ang": {"Ga": [2.35], "surface Ir": [2.43]}, "height_over_the_clean_face's_outermost_heavy_atom_ang": 1.2, "binding_energy_eV": {"r²SCAN": 198.04, "RPBE": 198.14, "PBEsol": 198.17}, "in_r²SCAN": {"bader_charge_without_and_with_the_hole_e": [-0.45, 0.04], "species'_gain_of_bader_electrons_with_the_hole": 0.64, "correction_for_the_hole's_images_already_included_eV": -0.02}}, {"line": "Cl 2p3/2", "atom": "Cl4", "which_is": "Cl in Cl2Ga, bonded to Ga", "atoms_like_it_with_itself": 1, "bond_lengths_ang": {"Ga": [2.1]}, "height_over_the_clean_face's_outermost_heavy_atom_ang": 2.8, "binding_energy_eV": {"r²SCAN": 198.05, "RPBE": 198.16, "PBEsol": 198.14}, "in_r²SCAN": {"bader_charge_without_and_with_the_hole_e": [-0.51, 0.09], "species'_gain_of_bader_electrons_with_the_hole": 0.71, "correction_for_the_hole's_images_already_included_eV": -0.13}}, {"line": "Ir 4f7/2", "atom": "Ir5", "which_is": "surface Ir bonded to O and 9 Ir, and to Ga of the species", "atoms_like_it_with_itself": 2, "bond_lengths_ang": {"O": [2.07], "Ir": "2.64 to 2.85", "species Ga": [2.49]}, "height_over_the_clean_face's_outermost_heavy_atom_ang": -1.2, "binding_energy_eV": {"r²SCAN": 60.65, "RPBE": 60.65, "PBEsol": 60.66}, "shifts": [{"from": "the substrate's own line", "eV": {"r²SCAN": -0.16, "RPBE": -0.15, "PBEsol": -0.15}, "initial-state_part_in_r²SCAN_eV": -0.29, "final-state_part_in_r²SCAN_eV": 0.13}], "in_r²SCAN": {"bader_charge_without_and_with_the_hole_e": [0.07, -0.08], "correction_for_the_hole's_images_already_included_eV": 0.0}}, {"line": "Ir 4f7/2", "atom": "Ir6", "which_is": "surface Ir bonded to 9 Ir, and to Cl of the species", "atoms_like_it_with_itself": 2, "bond_lengths_ang": {"Ir": "2.70 to 2.77", "species Cl": [2.43]}, "height_over_the_clean_face's_outermost_heavy_atom_ang": -1.2, "binding_energy_eV": {"r²SCAN": 60.44, "RPBE": 60.45, "PBEsol": 60.46}, "shifts": [{"from": "the substrate's own line", "eV": {"r²SCAN": -0.37, "RPBE": -0.36, "PBEsol": -0.35}, "initial-state_part_in_r²SCAN_eV": -0.43, "final-state_part_in_r²SCAN_eV": 0.06}], "in_r²SCAN": {"bader_charge_without_and_with_the_hole_e": [0.09, -0.08], "range_of_the_like_atoms'_initial-state_shifts_from_this_one_eV": [0.0, 0.13], "correction_for_the_hole's_images_already_included_eV": 0.0}}], "agreement_of_the_functionals": {"shifts_whose_sign_they_agree_on": 2, "shifts_whose_sign_they_disagree_on": 0, "their_mean_span": "0.01 eV, or 6% of the shifts' mean size"}, "clean_face's_top_atoms'_binding_energies_in_r²SCAN_eV": ["Ir bonded to O and 9 Ir, 1.2 Å deep: 60.71", "Ir bonded to 9 Ir, 1.3 Å deep: 60.08", "Ir bonded to 12 Ir, 3.4 Å deep: 60.88"], "structure": {"about": "In Å, with z along the outward normal. The atoms with lines are numbered, and the rest of the species and the slab's nearest atoms follow.", "cell_ang": [[10.844, 0.0, 0.0], [-5.422, 9.391, 0.0], [0.0, 0.0, 21.0]], "atoms": ["Ga1 0.00 0.00 0.00", "Cl2 2.74 2.29 0.18", "Cl3 0.00 -2.33 0.30", "Cl4 -0.30 0.90 1.88", "Ir5 1.31 -0.04 -2.11", "Ir6 0.00 -2.44 -2.13", "O 2.77 -0.90 -0.93", "Ir 2.72 2.27 -2.13", "Ir -1.36 -0.03 -2.11", "Ir -0.03 2.24 -2.14", "Ir -0.01 0.68 -4.34", "Ir -1.43 -4.73 -2.15", "Ir 1.42 -4.75 -2.14", "Ir 1.34 -1.66 -4.36", "Ir -0.01 -3.99 -4.36", "Ir -1.35 -1.66 -4.37", "Ir 2.72 -2.51 -2.14", "Ir -2.74 -2.51 -2.14", "Ir 2.70 0.70 -4.36", "Ir 4.14 -0.07 -2.15", "O -2.78 -0.91 -0.91", "O -0.01 -5.56 -0.96", "O -5.43 -5.53 -0.91", "Ir 5.43 2.19 -2.15", "Ir -4.03 -4.74 -2.14"]}, "run_times": ["the ground state of a slab in VASP, in PBEsol and then RPBE and then r²SCAN (72 atoms): 1,725 s on 16 vCPUs (Intel Xeon).", "a core hole of a slab in VASP, in PBEsol and then RPBE and then r²SCAN, 6 runs (72 atoms): 1,534 to 2,681 s each on 16 vCPUs (AMD EPYC, Intel Xeon)."]}